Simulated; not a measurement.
{"formula": "NaBiCd2O4", "space_group": "I-4m2", "property": "refractive index and optical absorption", "method": {"name": "r²SCAN with spin–orbit coupling, by independent particles, with the shift that would give HSE06's gap without the coupling, and without excitons, local fields or phonons", "program": "dft", "known_error": "In our tests it missed 15 measured gaps of compounds of Tl, Pb or Bi by 0.4 eV on average, mostly too low, and eight refractive indices were 4% too high."}, "notes": ["Each transition is smeared by 0.1 eV, which limits how well an onset is placed.", "The remaining notes are on the crystal's structure and ground state.", "The ground state's two gaps alone don't show whether spin–orbit coupling has inverted the bands.", "The gap of an oxide of Zn, Cd, In or tetravalent Sn in r²SCAN is often half the real one.", "With spin–orbit coupling a gap in r²SCAN is usually too narrow, unless the bands are inverted, so it needn't be nearer the real one than the gap without."], "caution": "Some of these results are doubtful; see the notes after them.", "values": {"refractive_index_at_long_wavelengths": 2.81, "electronic_permittivity": 7.89, "refractive_index_at_589_nm": 2.67, "refractive_index_at_589_nm_by_polarisation": {"across c": 2.61, "along c": 2.8}, "birefringence_at_long_wavelengths": 0.357, "birefringence_at_589_nm": 0.189, "abbe_number": null, "onset_of_direct_absorption_at_1_per_μm_eV": 0.76, "onset_above_band_gap_eV": 0.0, "onset_of_direct_absorption_at_10_per_μm_eV": 2.51, "direct_absorption_at_589_nm_per_μm": 7.2, "efficiency_of_an_ideal_solar_cell_0.5_μm_thick_by_direct_absorption_percent": 24.7}, "structure": {"cell": {"a": 4.823, "c": 9.34}, "sites": [["Na", "2a", 0, 0, 0], ["Bi", "2c", 0, 0.5, 0.25], ["Cd", "2b", 0, 0, 0.5], ["Cd", "2d", 0, 0.5, 0.75], ["O", "4e", 0, 0, 0.2559], ["O", "4f", 0, 0.5, 0.5026]], "relaxed_in": "r²SCAN", "starting_structure": "a calculated one from the Alexandria database"}, "ground_state": {"method": "r²SCAN", "program": "dft", "energy_above_hull_meV_per_atom": 58, "magnetic_order": "none"}, "notes_on_the_results": {"notes": ["Every transition is moved up by 0.40 eV, which without the coupling would make the least direct gap 1.45 eV, as in HSE06. The coupling narrows r²SCAN's least direct gap by 0.68 eV, to 0.36 eV, which the shift makes 0.76 eV. It narrows r²SCAN's band gap by 0.68 eV, and the same change turns the 1.45 eV in HSE06 into 0.76 eV.", "Some polarisation reaches 1 per μm at 0.76 eV, and at 1.90 eV all of them do, a spread of 1.13 eV. By axis, it is first reached at 0.76 eV across c and 1.90 eV along c.", "Up to 8 eV, the mean ε₂, smoothed by 0.1 eV, has peaks of 3.0 at 1.2 eV, 4.9 at 3.2 eV, 8.8 at 4.0 eV and 7.3 at 4.7 eV.", "Light of 589 nm lies above the direct gap, so the index there is the real part of a complex one, which we haven't tested and which can change fast with the wavelength. The mean index rises by 0.2351 from 656 to 486 nm, for an Abbe number of 7.1, which doesn't count, since the crystal absorbs at or near those wavelengths.", "Sunlight (AM1.5G) offers 56.9 mA/cm² above the band gap of 0.76 eV, of which a film 500 nm thick on a mirror, with no reflection at its front, absorbs 55.8. With only the radiative loss of a perfect absorber with that gap, a film's efficiency would be 24.7%. That is as uncertain as the absorption near the edge.", "Without the coupling, by the same functional and shift, absorption would reach 1 per μm at 1.50 eV, which is 0.05 eV above its band gap of 1.45 eV; the spread between polarisations would be 1.51 eV; at 589 nm the absorption would be 4.8 per μm and the index 2.83; a film's efficiency would be 29.7%.", "The shift exceeds the unshifted direct gap with the coupling, so the strength of the absorption near the edge is uncertain."]}, "run_times": {"this_property": ["HSE06 single point with band energies (8 atoms, 147 k-points, bands at 3 k-points): 27 s on 16 vCPUs (Intel Xeon).", "r²SCAN+SOC single point with band energies (8 atoms, 75 k-points, with a search for the band edges over many further k-points): 6 s on 16 vCPUs (AMD EPYC).", "r²SCAN+SOC ground state and band symmetries (8 atoms, 6×6×6 k-mesh): 22 s on 16 vCPUs (Intel Xeon).", "r²SCAN+SOC single point with independent-particle optics (8 atoms, 432 k-points, 27,648-point k-mesh for the optics, 138 bands): 14 min on 16 vCPUs (Intel Xeon).", "r²SCAN single point with independent-particle optics (8 atoms, 432 k-points, 27,648-point k-mesh for the optics, 69 bands): 2.8 min on 16 vCPUs (Intel Xeon).", "r²SCAN single point with independent-particle optics (8 atoms, 147 k-points, 69 bands, k·p interpolation between the k-points): 29 s on 4 vCPUs (Intel Xeon).", "Together these used 4.8 vCPU-hours."]}}